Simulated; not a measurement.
{"material": "β-AlIn₀.₂₅Ga₀.₇₅O₃/β-Al₁.₂₅Ga₀.₇₅O₃ on β-Ga₂O₃(010)", "family": "junctions of β-Ga₂O₃'s alloys", "design": {"substrate": "beta-Ga2O3", "face": "010", "first": "beta-AlIn0.25Ga0.75O3", "second": "beta-Al1.25Ga0.75O3"}, "junction": "β-AlIn₀.₂₅Ga₀.₇₅O₃/β-Al₁.₂₅Ga₀.₇₅O₃ on β-Ga₂O₃(010)", "structure": "β-gallia", "substrate": "β-Ga₂O₃", "face": "(010)", "method": {"program": "dft", "version": "0.2.0 for most permittivities and relaxations of superlattices", "settings": "PAW at 520 eV. Each layer is relaxed in r²SCAN as a strained bulk crystal. Its band edges are those of a dielectric-dependent hybrid, which is PBE0 with its share of exact exchange set once to the inverse of the layer's electronic permittivity in r²SCAN. r²SCAN adds the shifts from a finer k-mesh and from spin–orbit coupling. The potentials at the atoms of an r²SCAN superlattice line up the two layers, whose middles are held while the interfaces relax, and the barriers are the mean of its two interfaces'."}, "check_against_measurements": {"summary": "The barrier for electrons was compared with 10 measured junctions of β-(Al,Ga)₂O₃ on β-Ga₂O₃ (Bhuiyan et al., 2020, 2021 and 2023; Wakabayashi et al., 2018), each a valence offset from photoemission plus measured gaps, with up to 52% Al, which was rounded to eighths. Its mean error was 0.07 eV in a value and 0.12 eV in a change between two junctions, but nine of the ten come from one laboratory and are uncertain by 0.15 to 0.2 eV, and four are on (100), which isn't offered here since its calculated value depends by up to 0.2 eV on where the alloy's cell is cut. The barrier for holes, on which the type of alignment rests, failed its check, and the face's effect, alloys with In or more Al, other substrates and the gaps are unchecked.", "properties": {"barrier for electrons": {"bar": "met", "least_change_taken_as_resolved": "0.2 eV"}}, "failed": {"barrier for holes": "an error in a change of 0.133 eV, against a bar of 0.06 and 0.125 for predicting no change"}}, "warnings": "An alloy is one small ordered cell, the interfaces are undoped, and the atoms don't vibrate. Whether a layer could be grown, or would relax its strain, separate or take another structure, is untested.", "definitions": "The barrier for electrons is the second layer's conduction edge less the first's, and that for holes is the first's valence edge less the second's. Of the four methods, the last is the result, and the only one that the check against measurements speaks of. The substrate only sets the lattice in the plane. Strain is positive under tension, against a lattice that in an alloy is interpolated linearly between calculated ones.", "barriers_from_the_first_layer_into_the_second_eV": {"r²SCAN": {"electrons": 0.596, "holes": -0.122}, "HSE06": {"electrons": 0.603, "holes": -0.103}, "dielectric-dependent hybrid": {"electrons": 0.656, "holes": -0.021}, "that hybrid with spin–orbit coupling": {"electrons": 0.655, "holes": -0.021}}, "calculated_alignment": "between straddling and staggered, as one barrier is under 0.1 eV", "layers": [{"material": "β-AlIn₀.₂₅Ga₀.₇₅O₃", "is_an_ordered_model_of_an_alloy": true, "strains_along_the_cell_vectors_in_the_plane_percent": [0.73, 0.34], "principal_strains_in_the_plane_percent": [0.07, 0.84], "strain_along_the_growth_percent": -0.52, "mean_bonds_A": {"In–O": 2.131, "Al–O": 1.952, "Ga–O in tetrahedra": 1.841, "Al–O in tetrahedra": 1.796}, "electronic_permittivity_r2scan": 3.4, "share_of_exact_exchange": 0.294, "orbitals_of_the_edges_r2scan": {"valence": {"O 2p": 0.98, "Al 3p": 0.007}, "conduction": {"O 2s": 0.285, "O 2p": 0.092, "In 5s": 0.166, "Al 3s": 0.137, "Al 3p": 0.008, "Ga 4s": 0.296, "Ga 4p": 0.013}}, "gap_eV": {"r²SCAN": 3.441, "HSE06": 4.546, "dielectric-dependent hybrid": 5.732, "that hybrid with spin–orbit coupling": 5.733}, "structure_before_relaxing_A": {"symbols": ["O", "O", "O", "O", "O", "O", "O", "O", "O", "O", "O", "O", "In", "Al", "Al", "Al", "Ga", "Al", "Ga", "Ga"], "cell": [[5.809, 0.0, 0.0], [-2.925066, 11.899769, 0.0], [0.0, 0.0, 3.012804]], "positions": [[0.156354, 1.963462, 0.0], [2.764431, 2.05866, 0.0], [0.04208, 5.902285, 0.0], [2.841854, 5.997484, 0.0], [0.119503, 9.841109, 0.0], [2.72758, 9.936307, 0.0], [4.304387, 0.047599, 1.506402], [1.582036, 3.891225, 1.506402], [4.190113, 3.986423, 1.506402], [-1.306179, 7.913346, 1.506402], [1.301898, 8.008545, 1.506402], [-1.420453, 11.85217, 1.506402], [2.990452, 4.045922, 0.0], [-0.106518, 7.853848, 0.0], [1.356015, 1.903963, 1.506402], [1.527919, 9.995806, 1.506402], [4.354899, 1.070979, 0.0], [-1.470965, 10.82879, 0.0], [-0.008432, 4.878905, 1.506402], [2.892366, 7.020864, 1.506402]]}, "structure_after_relaxing_A": {"symbols": ["O", "O", "O", "O", "O", "O", "O", "O", "O", "O", "O", "O", "In", "Al", "Al", "Al", "Ga", "Al", "Ga", "Ga"], "cell": [[5.809, 0.0, 0.0], [-2.925066, 11.899769, 0.0], [0.0, 0.0, 3.005435]], "positions": [[0.178785, 1.755214, -0.0], [2.671347, 1.874483, 0.0], [0.100165, 6.05882, -0.0], [2.87577, 6.191707, -0.0], [0.088729, 9.864299, 0.0], [2.702485, 9.982857, 0.0], [4.273405, -0.05353, 1.502718], [1.440109, 3.761839, 1.502718], [4.373211, 3.946846, 1.502718], [-1.20286, 7.980113, 1.502718], [1.291338, 8.136985, 1.502718], [-1.465114, 11.731685, 1.502718], [2.954364, 4.066224, 0.0], [-0.051966, 7.949889, -0.0], [1.311528, 1.721195, 1.502718], [1.49962, 10.028781, 1.502718], [4.322254, 0.987859, 0.0], [-1.497701, 10.780213, 0.0], [0.039388, 4.991616, 1.502718], [2.934486, 7.240595, 1.502718]]}}, {"material": "β-Al₁.₂₅Ga₀.₇₅O₃", "is_an_ordered_model_of_an_alloy": true, "strains_along_the_cell_vectors_in_the_plane_percent": [2.09, 2.33], "principal_strains_in_the_plane_percent": [2.06, 2.43], "strain_along_the_growth_percent": -1.56, "mean_bonds_A": {"Al–O": 1.946, "Al–O in tetrahedra": 1.797, "Ga–O in tetrahedra": 1.852}, "electronic_permittivity_r2scan": 3.28, "share_of_exact_exchange": 0.305, "orbitals_of_the_edges_r2scan": {"valence": {"O 2p": 0.98, "Al 3p": 0.006, "Ga 4p": 0.006}, "conduction": {"O 2s": 0.295, "O 2p": 0.07, "Al 3s": 0.232, "Al 3p": 0.006, "Ga 4s": 0.376, "Ga 4p": 0.022}}, "gap_eV": {"r²SCAN": 3.914, "HSE06": 5.047, "dielectric-dependent hybrid": 6.367, "that hybrid with spin–orbit coupling": 6.367}, "structure_before_relaxing_A": {"symbols": ["O", "O", "O", "O", "O", "O", "O", "O", "O", "O", "O", "O", "Al", "Al", "Al", "Al", "Al", "Ga", "Ga", "Ga"], "cell": [[5.809, 0.0, 0.0], [-2.925066, 11.899769, 0.0], [0.0, 0.0, 2.918885]], "positions": [[0.156354, 1.963462, 0.0], [2.764431, 2.05866, 0.0], [0.04208, 5.902285, 0.0], [2.841854, 5.997484, 0.0], [0.119503, 9.841109, 0.0], [2.72758, 9.936307, 0.0], [4.304387, 0.047599, 1.459442], [1.582036, 3.891225, 1.459442], [4.190113, 3.986423, 1.459442], [-1.306179, 7.913346, 1.459442], [1.301898, 8.008545, 1.459442], [-1.420453, 11.85217, 1.459442], [2.990452, 4.045922, 0.0], [-0.106518, 7.853848, 0.0], [1.356015, 1.903963, 1.459442], [1.527919, 9.995806, 1.459442], [4.354899, 1.070979, 0.0], [-1.470965, 10.82879, 0.0], [-0.008432, 4.878905, 1.459442], [2.892366, 7.020864, 1.459442]]}, "structure_after_relaxing_A": {"symbols": ["O", "O", "O", "O", "O", "O", "O", "O", "O", "O", "O", "O", "Al", "Al", "Al", "Al", "Al", "Ga", "Ga", "Ga"], "cell": [[5.809, 0.0, 0.0], [-2.925066, 11.899769, 0.0], [0.0, 0.0, 2.911936]], "positions": [[0.163925, 1.878439, 0.0], [2.797499, 2.056325, 0.0], [0.053176, 5.965688, 0.0], [2.836162, 5.921722, 0.0], [0.130848, 9.830662, 0.0], [2.664833, 9.999186, 0.0], [4.303023, 0.070143, 1.455968], [1.584389, 3.829642, 1.455968], [4.149592, 4.006646, 1.455968], [-1.25969, 7.895209, 1.455968], [1.298085, 8.052184, 1.455968], [-1.403967, 11.906521, 1.455968], [2.960225, 4.025649, 0.0], [-0.058758, 7.851049, 0.0], [1.377301, 1.873881, 1.455968], [1.480697, 10.052212, 1.455968], [4.361417, 1.082642, 0.0], [-1.487827, 10.809181, 0.0], [-0.015688, 4.853231, 1.455968], [2.904098, 7.037479, 1.455968]]}}], "superlattice": {"thicknesses_A": {"β-Al₁.₂₅Ga₀.₇₅O₃": 10.2, "β-AlIn₀.₂₅Ga₀.₇₅O₃": 10.5}, "atoms_held": [2, 5, 9, 12, 16, 19, 22, 25, 29, 32, 36, 39, 44, 47, 50, 53, 58, 61, 64, 67, 71, 74, 78, 81, 85, 88, 93, 96, 100, 103, 107, 110, 113, 116, 121, 124, 127, 130, 135, 138], "structure_before_relaxing_A": {"symbols": ["O", "O", "O", "O", "O", "O", "O", "O", "O", "O", "O", "O", "O", "O", "O", "O", "O", "O", "O", "O", "O", "O", "O", "O", "O", "O", "O", "O", "O", "O", "O", "O", "O", "O", "O", "O", "O", "O", "O", "O", "O", "O", "Al", "Al", "Al", "Al", "Al", "Al", "Al", "Al", "Al", "Al", "Al", "Al", "Al", "Al", "Al", "Al", "Al", "Al", "Ga", "Ga", "Ga", "Ga", "Ga", "Ga", "Ga", "Ga", "Ga", "Ga", "O", "O", "O", "O", "O", "O", "O", "O", "O", "O", "O", "O", "O", "O", "O", "O", "O", "O", "O", "O", "O", "O", "O", "O", "O", "O", "O", "O", "O", "O", "O", "O", "O", "O", "O", "O", "O", "O", "O", "O", "O", "O", "In", "In", "In", "Al", "Al", "Al", "Al", "Al", "Al", "Al", "Al", "Al", "Al", "Al", "Ga", "Ga", "Ga", "Al", "Al", "Al", "Al", "Ga", "Ga", "Ga", "Ga", "Ga", "Ga", "Ga"], "cell": [[5.809, 0.0, 0.0], [-2.925066, 11.899769, 0.0], [0.0, 0.0, 20.710798]], "positions": [[0.163925, 1.878439, 0.0], [0.163925, 1.878439, 2.911936], [0.163925, 1.878439, 5.823872], [0.163925, 1.878439, 8.735808], [2.797499, 2.056325, 2.911936], [2.797499, 2.056325, 5.823872], [2.797499, 2.056325, 8.735808], [0.053176, 5.965688, 0.0], [0.053176, 5.965688, 2.911936], [0.053176, 5.965688, 5.823872], [0.053176, 5.965688, 8.735808], [2.836162, 5.921722, 2.911936], [2.836162, 5.921722, 5.823872], [2.836162, 5.921722, 8.735808], [0.130848, 9.830662, 0.0], [0.130848, 9.830662, 2.911936], [0.130848, 9.830662, 5.823872], [0.130848, 9.830662, 8.735808], [2.664833, 9.999186, 2.911936], [2.664833, 9.999186, 5.823872], [2.664833, 9.999186, 8.735808], [4.303023, 0.070143, 1.455968], [4.303023, 0.070143, 4.367904], [4.303023, 0.070143, 7.27984], [1.584389, 3.829642, 1.455968], [1.584389, 3.829642, 4.367904], [1.584389, 3.829642, 7.27984], [1.584389, 3.829642, 10.191776], [4.149592, 4.006646, 1.455968], [4.149592, 4.006646, 4.367904], [4.149592, 4.006646, 7.27984], [-1.25969, 7.895209, 1.455968], [-1.25969, 7.895209, 4.367904], [-1.25969, 7.895209, 7.27984], [-1.25969, 7.895209, 10.191776], [1.298085, 8.052184, 1.455968], [1.298085, 8.052184, 4.367904], [1.298085, 8.052184, 7.27984], [1.521099, 0.006752, 1.455968], [1.521099, 0.006752, 4.367904], [1.521099, 0.006752, 7.27984], [1.521099, 0.006752, 10.191776], [2.960225, 4.025649, 0.0], [2.960225, 4.025649, 2.911936], [2.960225, 4.025649, 5.823872], [2.960225, 4.025649, 8.735808], [-0.058758, 7.851049, 2.911936], [-0.058758, 7.851049, 5.823872], [-0.058758, 7.851049, 8.735808], [1.377301, 1.873881, 1.455968], [1.377301, 1.873881, 4.367904], [1.377301, 1.873881, 7.27984], [1.480697, 10.052212, 1.455968], [1.480697, 10.052212, 4.367904], [1.480697, 10.052212, 7.27984], [1.480697, 10.052212, 10.191776], [4.361417, 1.082642, 0.0], [4.361417, 1.082642, 2.911936], [4.361417, 1.082642, 5.823872], [4.361417, 1.082642, 8.735808], [-1.487827, 10.809181, 2.911936], [-1.487827, 10.809181, 5.823872], [-1.487827, 10.809181, 8.735808], [-0.015688, 4.853231, 1.455968], [-0.015688, 4.853231, 4.367904], [-0.015688, 4.853231, 7.27984], [2.904098, 7.037479, 1.455968], [2.904098, 7.037479, 4.367904], [2.904098, 7.037479, 7.27984], [2.904098, 7.037479, 10.191776], [0.178785, 1.755214, 11.694493], [0.178785, 1.755214, 14.699928], [0.178785, 1.755214, 17.705363], [2.671347, 1.874483, 11.694493], [2.671347, 1.874483, 14.699928], [2.671347, 1.874483, 17.705363], [2.671347, 1.874483, -0.0], [0.100165, 6.05882, 11.694493], [0.100165, 6.05882, 14.699928], [0.100165, 6.05882, 17.705363], [2.87577, 6.191707, 11.694493], [2.87577, 6.191707, 14.699928], [2.87577, 6.191707, 17.705363], [2.87577, 6.191707, -0.0], [0.088729, 9.864299, 11.694493], [0.088729, 9.864299, 14.699928], [0.088729, 9.864299, 17.705363], [2.702485, 9.982857, 11.694493], [2.702485, 9.982857, 14.699928], [2.702485, 9.982857, 17.705363], [2.702485, 9.982857, -0.0], [1.348339, 11.846239, 10.191776], [1.348339, 11.846239, 13.197211], [1.348339, 11.846239, 16.202646], [1.348339, 11.846239, 19.208081], [1.440109, 3.761839, 13.197211], [1.440109, 3.761839, 16.202646], [1.440109, 3.761839, 19.208081], [4.373211, 3.946846, 10.191776], [4.373211, 3.946846, 13.197211], [4.373211, 3.946846, 16.202646], [4.373211, 3.946846, 19.208081], [-1.20286, 7.980113, 13.197211], [-1.20286, 7.980113, 16.202646], [-1.20286, 7.980113, 19.208081], [1.291338, 8.136985, 10.191776], [1.291338, 8.136985, 13.197211], [1.291338, 8.136985, 16.202646], [1.291338, 8.136985, 19.208081], [-1.465114, 11.731685, 13.197211], [-1.465114, 11.731685, 16.202646], [-1.465114, 11.731685, 19.208081], [2.954364, 4.066224, 11.694493], [2.954364, 4.066224, 14.699928], [2.954364, 4.066224, 17.705363], [-0.051966, 7.949889, 11.694493], [-0.051966, 7.949889, 14.699928], [-0.051966, 7.949889, 17.705363], [-0.051966, 7.949889, -0.0], [1.311528, 1.721195, 10.191776], [1.311528, 1.721195, 13.197211], [1.311528, 1.721195, 16.202646], [1.311528, 1.721195, 19.208081], [1.49962, 10.028781, 13.197211], [1.49962, 10.028781, 16.202646], [1.49962, 10.028781, 19.208081], [4.322254, 0.987859, 11.694493], [4.322254, 0.987859, 14.699928], [4.322254, 0.987859, 17.705363], [-1.497701, 10.780213, 11.694493], [-1.497701, 10.780213, 14.699928], [-1.497701, 10.780213, 17.705363], [-1.497701, 10.780213, -0.0], [0.039388, 4.991616, 10.191776], [0.039388, 4.991616, 13.197211], [0.039388, 4.991616, 16.202646], [0.039388, 4.991616, 19.208081], [2.934486, 7.240595, 13.197211], [2.934486, 7.240595, 16.202646], [2.934486, 7.240595, 19.208081]]}, "structure_after_relaxing_A": {"symbols": ["O", "O", "O", "O", "O", "O", "O", "O", "O", "O", "O", "O", "O", "O", "O", "O", "O", "O", "O", "O", "O", "O", "O", "O", "O", "O", "O", "O", "O", "O", "O", "O", "O", "O", "O", "O", "O", "O", "O", "O", "O", "O", "Al", "Al", "Al", "Al", "Al", "Al", "Al", "Al", "Al", "Al", "Al", "Al", "Al", "Al", "Al", "Al", "Al", "Al", "Ga", "Ga", "Ga", "Ga", "Ga", "Ga", "Ga", "Ga", "Ga", "Ga", "O", "O", "O", "O", "O", "O", "O", "O", "O", "O", "O", "O", "O", "O", "O", "O", "O", "O", "O", "O", "O", "O", "O", "O", "O", "O", "O", "O", "O", "O", "O", "O", "O", "O", "O", "O", "O", "O", "O", "O", "O", "O", "In", "In", "In", "Al", "Al", "Al", "Al", "Al", "Al", "Al", "Al", "Al", "Al", "Al", "Ga", "Ga", "Ga", "Al", "Al", "Al", "Al", "Ga", "Ga", "Ga", "Ga", "Ga", "Ga", "Ga"], "cell": [[5.809, 0.0, 0.0], [-2.925066, 11.899769, 0.0], [0.0, 0.0, 20.710798]], "positions": [[0.165871, 1.799168, -0.036018], [0.174594, 1.84992, 2.890618], [0.163925, 1.878439, 5.823872], [0.168535, 1.804508, 8.747373], [2.796297, 2.044654, 2.896536], [2.797499, 2.056325, 5.823872], [2.793152, 2.023458, 8.742296], [0.069179, 6.016983, -0.008907], [0.051838, 5.967581, 2.905969], [0.053176, 5.965688, 5.823872], [0.074895, 6.014467, 8.724641], [2.826522, 5.927538, 2.900253], [2.836162, 5.921722, 5.823872], [2.839628, 5.947159, 8.773412], [0.081224, 9.852778, -0.01383], [0.128045, 9.83023, 2.908711], [0.130848, 9.830662, 5.823872], [0.129086, 9.82724, 8.729361], [2.663306, 10.009427, 2.902535], [2.664833, 9.999186, 5.823872], [2.665545, 9.970486, 8.749365], [4.293781, 0.060455, 1.452839], [4.303023, 0.070143, 4.367904], [4.302739, 0.059828, 7.267585], [1.57623, 3.822553, 1.447057], [1.584389, 3.829642, 4.367904], [1.582632, 3.827139, 7.273117], [1.521978, 3.793572, 10.070409], [4.142368, 4.020117, 1.472129], [4.149592, 4.006646, 4.367904], [4.150762, 4.015051, 7.251808], [-1.268196, 7.896854, 1.445044], [-1.25969, 7.895209, 4.367904], [-1.264702, 7.897719, 7.27796], [-1.236272, 7.936865, 10.205624], [1.29946, 8.072336, 1.43082], [1.298085, 8.052184, 4.367904], [1.299628, 8.055365, 7.278974], [1.514958, -0.053311, 1.361544], [1.521099, 0.006752, 4.367904], [1.521532, -0.014746, 7.301924], [1.483697, -0.08244, 10.297574], [2.947628, 4.016814, 0.033806], [2.954327, 4.024812, 2.917199], [2.960225, 4.025649, 5.823872], [2.953572, 4.017029, 8.681632], [-0.065568, 7.86145, 2.905937], [-0.058758, 7.851049, 5.823872], [-0.060017, 7.886402, 8.731496], [1.377303, 1.830343, 1.425633], [1.377301, 1.873881, 4.367904], [1.375424, 1.847883, 7.288553], [1.489252, 10.054465, 1.427323], [1.480697, 10.052212, 4.367904], [1.482786, 10.048521, 7.283978], [1.485888, 10.035693, 10.228983], [4.350308, 1.052068, -0.013638], [4.362638, 1.070622, 2.906322], [4.361417, 1.082642, 5.823872], [4.352653, 1.056354, 8.728106], [-1.486421, 10.820719, 2.883326], [-1.487827, 10.809181, 5.823872], [-1.493179, 10.794758, 8.775738], [-0.020733, 4.872409, 1.434617], [-0.015688, 4.853231, 4.367904], [-0.016421, 4.868226, 7.289101], [2.896109, 7.036098, 1.43447], [2.904098, 7.037479, 4.367904], [2.901763, 7.03677, 7.285567], [2.91483, 7.134847, 10.190927], [0.172271, 1.826168, 11.703542], [0.178785, 1.755214, 14.699928], [0.176406, 1.795814, 17.712509], [2.682196, 1.899812, 11.713704], [2.671347, 1.874483, 14.699928], [2.678628, 1.883844, 17.698879], [2.789582, 2.019678, -0.030383], [0.07071, 6.005423, 11.680631], [0.100165, 6.05882, 14.699928], [0.068504, 6.009778, 17.736339], [2.858588, 6.167041, 11.735791], [2.87577, 6.191707, 14.699928], [2.855436, 6.164117, 17.675207], [2.833075, 5.949187, -0.057785], [0.084521, 9.861651, 11.682849], [0.088729, 9.864299, 14.699928], [0.082974, 9.858979, 17.728264], [2.696591, 10.008259, 11.707287], [2.702485, 9.982857, 14.699928], [2.690425, 10.014872, 17.708313], [2.701851, 10.020162, -0.033251], [1.357958, 11.900004, 10.143023], [1.347942, 11.851899, 13.187478], [1.348339, 11.846239, 16.202646], [1.349987, 11.901392, 19.274534], [1.455959, 3.766045, 13.182426], [1.440109, 3.761839, 16.202646], [1.518251, 3.789002, 19.34071], [4.259667, 3.980787, 10.006366], [4.369462, 3.941468, 13.18058], [4.373211, 3.946846, 16.202646], [4.24857, 3.987564, 19.405195], [-1.201014, 7.979665, 13.194764], [-1.20286, 7.980113, 16.202646], [-1.240909, 7.934942, 19.210608], [1.29224, 8.095436, 10.22407], [1.287364, 8.13629, 13.19674], [1.291338, 8.136985, 16.202646], [1.294018, 8.107889, 19.206939], [-1.465508, 11.747498, 13.215959], [-1.465114, 11.731685, 16.202646], [-1.444931, 11.772048, 19.176609], [2.978862, 4.067459, 11.645986], [2.954364, 4.066224, 14.699928], [2.973134, 4.055334, 17.7533], [-0.057753, 7.915939, 11.688254], [-0.051966, 7.949889, 14.699928], [-0.062883, 7.922435, 17.724271], [-0.068579, 7.897834, -0.015717], [1.342063, 1.794589, 10.214393], [1.318483, 1.747049, 13.203721], [1.311528, 1.721195, 16.202646], [1.341505, 1.772367, 19.21057], [1.497731, 10.029952, 13.202373], [1.49962, 10.028781, 16.202646], [1.493722, 10.040862, 19.202792], [4.3347, 0.999215, 11.684334], [4.322254, 0.987859, 14.699928], [4.33223, 0.980263, 17.721705], [-1.496623, 10.788903, 11.732359], [-1.497701, 10.780213, 14.699928], [-1.498205, 10.787697, 17.700032], [-1.493147, 10.799468, -0.058975], [0.016774, 4.915385, 10.183155], [0.044342, 4.976129, 13.205319], [0.039388, 4.991616, 16.202646], [0.013446, 4.91666, 19.240088], [2.933624, 7.242339, 13.205758], [2.934486, 7.240595, 16.202646], [2.910371, 7.126417, 19.227103]]}}, "run_times": ["r²SCAN relaxation of a strained layer in the DFT code (20 atoms): 32 s on 16 vCPUs (AMD EPYC).", "r²SCAN bands and permittivity of a strained layer in the DFT code (20 atoms): 92 s on 16 vCPUs (AMD EPYC).", "r²SCAN, HSE06, dielectric-dependent hybrid and spin–orbit levels of a strained layer in the DFT code (20 atoms): 115 s on 16 vCPUs (Intel Xeon).", "r²SCAN relaxation of a strained layer in the DFT code (20 atoms): 55 s on 16 vCPUs (AMD EPYC).", "r²SCAN bands and permittivity of a strained layer in the DFT code (20 atoms): 262 s on 16 vCPUs (AMD EPYC).", "r²SCAN, HSE06, dielectric-dependent hybrid and spin–orbit levels of a strained layer in the DFT code (20 atoms): 74 s on 16 vCPUs (AMD EPYC).", "r²SCAN relaxation of the superlattice (140 atoms): 82 s on 16 vCPUs (AMD EPYC)."]}